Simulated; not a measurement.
{"formula": "ZnSiN2", "space_group": "Pna2_1", "property": "large polarons", "method": {"name": "r²SCAN, by Fröhlich's model and Feynman's solution of it, from the band masses, the Born charges and the vibrations at Γ", "program": "dft", "known_error": "In our tests on six simple semiconductors and halides, the electrons' coupling lay within 20% of the value that follows from measurements in five (listed by Devreese, arXiv:cond-mat/0004497) and was half of it in CuCl (whose measured phonon we took from memory), and holes, edges of d or f bands and compounds of Pb, Bi or Po weren't tested."}, "notes": ["Masses are in electron masses, at the polar phonons' energy from each band edge, and α is the Fröhlich coupling. The model leaves out short-range forces, which can trap a carrier whatever its α.", "Here k is in the reciprocal vectors of the cell that is given.", "The remaining notes are on the crystal's structure and ground state.", "The gap in r²SCAN is typically 20 to 30% too narrow, by our tests."], "values": {"electron_frohlich_coupling": 0.74, "electron_polaron_binding_meV": 69, "electron_polaron_mass_m_e": 0.41, "hole_frohlich_coupling": 1.75, "hole_polaron_binding_meV": 167, "hole_polaron_mass_m_e": null, "mean_longitudinal_polar_phonon_meV": 93}, "structure": {"cell": {"a": 5.235, "b": 6.254, "c": 5.022}, "sites": [["Zn", "4a", 0.0837, 0.1245, 0], ["Si", "4a", 0.0727, 0.6251, 0.0009], ["N", "4a", 0.0555, 0.5988, 0.3468], ["N", "4a", 0.1077, 0.1519, 0.4055]], "relaxed_in": "r²SCAN", "starting_structure": "a calculated one from the Materials Project"}, "ground_state": {"method": "r²SCAN", "program": "dft", "energy_above_hull_meV_per_atom": 0, "magnetic_order": "none"}, "notes_on_the_results": {"notes": ["ε∞ is 4.80 and ε₀ is 9.35, and 1/ε∞ − 1/ε₀, as a mean over directions, is 0.101. The longitudinal polar modes that screen most lie between 37 and 126 meV. One mean stands for them only roughly.", "Electrons, at Γ: the conductivity mass is 0.36, and α uses ⟨√m⟩² = 0.35. Summed over the polar modes, α is 0.74, and with a mean phonon of 93 meV the length √(ħ/2mω) is 10.9 Å. The polaron is bound by 69.4 meV, and its mass is 0.41.", "Holes, at the zone-boundary point k = (0, 0.5, 0.5): the conductivity mass is 1.4, and α uses ⟨√m⟩² = 2.0, over 2 bands. Summed over the polar modes, α is 1.75, and with a mean phonon of 93 meV the length √(ħ/2mω) is 4.6 Å. That is only a few atomic spacings, so the model's values are rough. The polaron is bound by 167 meV, and its mass is 2.3. With the band's anisotropy, the coupling adds to the polaron's mass, to first order, as α = 2.50 would in a round band. The bands' mixing, which is left out, would make the polaron heavier. By direction and band, the masses run from about 0.55 to 11 or more, so one mass stands for them only roughly. Many carriers would lie further from the edge than the band was followed, so the conductivity mass and the polaron's mass are rough. The band is no ellipsoid, and by a rough estimate its warping could change the polaron's mass by over a fifth. So the polaron's mass counts as no value. Another valley at a point near k = (0.4, 0, 0), 0.10 eV further from the gap, is left out.", "Each band within 0.12 eV of an edge is calculated out to 0.4 Å⁻¹ from it, and interpolated smoothly between the calculated directions. The conductivity mass is from the carriers' mean squared speed in those bands, by Boltzmann's weights. Their kT is set to two fifths of the phonons' energy, so that a parabolic band's current would be carried at that energy.", "For the coupling and the range of masses, a band is taken as a parabola in each direction, which understates α and the polaron's mass where it flattens further out. Where it doesn't reach the phonons' energy, the parabola is fitted where it comes nearest to that, and is rough. In the coupling, a split-off band counts by its Boltzmann factor at 300 K, or is left out if it's over 0.04 eV away and flat in some direction. A polaron's mass is the conductivity mass times the factor that Feynman's whole solution gives for the ellipsoid that best fits its band."]}, "run_times": {"this_property": ["r²SCAN DFPT Γ-point phonons, permittivity and Born charges with their ground state (16 atoms, 72 k-points, 288-point k-mesh for the field's response in a reduced basis): 5.5 min on 16 vCPUs (AMD EPYC).", "r²SCAN single point with band energies, 6 runs (16 atoms, 72 k-points): from 12 s (bands at 6 k-points) to 53 s (bands at 169 k-points) on 4 vCPUs, summing to 2.8 min.", "Together these used 99 vCPU-minutes."]}}